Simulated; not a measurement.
{"formula": "Ba3W2O9", "space_group": "R-3c", "property": "point defect", "of": {"defect": "V on W's site"}, "method": {"name": "r²SCAN supercell at one k-point, searched from several starting structures in PBEsol, relaxed in VASP, given its energies by single points in our DFT code, corrected for its size, and set against HSE06's band edges", "program": "VASP 6.6.1 for the supercells' structures, with our DFT code for their energies, our DFT code for the band edges and the permittivity, and pydefect 0.10.1 for the correction", "known_error": "Twenty-nine levels of Ti to Cu, nearly all in tetrahedral semiconductors, were 0.2 eV from measured ones on average, but both in gaps of over 3.5 eV were 0.8 too high; formation energies were 0.5 eV off for Schottky and Frenkel pairs, nearly all in halides, and a like calculation of neutral oxygen vacancies was 0.8 eV off. All those tests but the oxygen vacancies' had VASP's energies for the supercells, and not our DFT code's. The cells weren't relaxed again in our DFT code, which would usually change the energies only slightly. A capture's relaxation and emission peak are more sensitive to that."}, "notes": ["Charges from +3 to −2 were calculated, in a supercell of 56 atoms whose images lie 10.2 Å apart. There, at one mean-value k-point, away from Γ, VASP relaxed 22 defect structures with PBEsol, and then, with r²SCAN, the best at each charge that the defect held. A relaxation stops, often at its first step in the second functional, once it is predicted to gain under 4 meV more in the first or 8 meV in the second, and that gain is counted. One that runs out of steps may have up to 50 meV left. The size correction (after Kumagai and Oba) uses a static permittivity of 17.2 to 18.2 by axis.", "Where V has a partly filled d or f shell, its levels are less sure, since r²SCAN misplaces such a shell.", "The remaining notes are on the crystal's structure and ground state.", "In a wide-gap oxide of Ti, V, Nb, Ta, Mo or W, the gap in r²SCAN is typically 0 to 15% below the measured edge of absorption, by our tests."], "values": {"host_band_gap_eV": 5.01, "stable_charges": [1, 0, -1, -2], "further_charges_may_be_stable": true, "transition_levels": [{"charges": "+1/0", "above_valence_band_eV": null, "below_conduction_band_eV": null}, {"charges": "0/-1", "above_valence_band_eV": 1.27, "below_conduction_band_eV": 3.74}, {"charges": "-1/-2", "above_valence_band_eV": 4.49, "below_conduction_band_eV": 0.52}], "formation_energy_with_fermi_level_at_valence_band_top_eV": {"+1": null, "0": 2.15, "-1": 3.42, "-2": 7.91}, "formation_energy_with_fermi_level_in_mid_gap_eV": 0.92, "growth_for_these_energies": {"favours_the_defect": "most", "chemical_potentials_from_elements_at_0_K_eV": {"V": -8.17, "W": -7.61}, "in_equilibrium_with": ["O₂ gas at 1000 K and 1 bar", "solid Ba₃V₂O₈ from the Materials Project"]}, "unpaired_electrons": {"+1": null, "0": 1, "-1": 0, "-2": 1}, "capture_of_a_carrier": {"charge_before": 0, "captures": "electron", "zero_phonon_line_eV": 3.74, "relaxation_energy_eV": null, "mean_phonon_energy_meV": null, "huang_rhys_factor": null, "classical_barrier_to_nonradiative_capture_eV": null, "emission_peak_if_radiative_eV": null, "emission_width_at_300_K_eV": null}}, "structure": {"cell": {"a": 10.158, "c": 13.996}, "sites": [["Ba", "18e", 0.3291, 0, 0.25], ["W", "12c", 0, 0, 0.145], ["O", "18e", 0.8549, 0, 0.25], ["O", "36f", -0.0014, 0.1604, 0.0897]], "relaxed_in": "r²SCAN", "starting_structure": "a measured one from the Crystallography Open Database"}, "ground_state": {"method": "r²SCAN", "program": "our DFT code", "energy_above_hull_meV_per_atom": 0, "magnetic_order": "none"}, "notes_on_the_results": {"notes": ["Aligned by the mean electrostatic potential, HSE06's valence-band top lies 0.76 eV below r²SCAN's, and its conduction-band bottom 0.43 eV above r²SCAN's, whose gap is 3.82 eV with the supercell's settings. These values leave out spin–orbit coupling, which narrows the ground state's gap by 0.05 eV. Unless it is said below, a deep level stays put while those edges move, so its depth changes by that edge's shift.", "The formation energies and levels are from single points in our DFT code with r²SCAN, at the same k-point, on the structures that VASP relaxed: the perfect cell's and the defect's at charges of +2, +1, 0, −1 and −2. The elements' energies are our DFT code's too, as the chemical potentials are. The structures, the spins, the orbitals that decide which states count and the relaxation that follows a capture are VASP's. So are r²SCAN's own gap and band edges above, and the energy by which the perfect crystal traps a carrier, which therefore compares only roughly with the energies here.", "At a charge of −1, it has 6 O at 1.74 to 2.17 Å, where W had 6 O at 1.81 to 2.08 Å. At a charge of 0, with one unpaired electron and 89% of the atoms' spin on two O, it has 6 O at 1.72 to 2.18 Å, where W had 6 O at 1.81 to 2.08 Å. At a charge of −2, with one unpaired electron and 87% of the atoms' spin on one V, it has 6 O at 1.78 to 2.19 Å, where W had 6 O at 1.81 to 2.08 Å. At a charge of +1, it has 5 O at 1.68 to 1.91 Å, where W had 6 O at 1.81 to 2.08 Å (of which 1 O is now 2.40 Å away), and lies 0.4 Å off the site, and one O atom has moved 0.8 Å off its site. At a charge of +2, with one unpaired electron and 78% of the atoms' spin on two O, it has 6 O at 1.66 to 2.24 Å, where W had 6 O at 1.81 to 2.08 Å, and lies 0.6 Å off the site, and one O atom has moved 0.9 Å off its site.", "At a charge of 0 the defect can capture an electron from the conduction-band bottom, which frees 3.74 eV. The energy that the atoms then give to phonons is too sensitive to the small forces that were left on the initial structure, so it isn't given, and nor is what follows from it. Any error in HSE06's gap passes into these energies. Transitions within V's own d or f shells weren't calculated. The electron is taken from its band's edge, though by this method it first traps itself in this crystal, by 0.74 eV, which would lower the zero-phonon line by as much.", "At a charge of +2 the last hole lies on the host, is repelled by the defect, and is bound by less than the valence-band top moves from r²SCAN to HSE06, so that charge isn't counted. Whether a charge more positive than +1 is stable isn't known, since that turns on an energy that this method can't give.", "O₂ is taken as no richer than at 1000 K and 1 bar, and all else is at 0 K. With the Fermi level less than 1.59 eV below the conduction-band bottom its energy is below zero, so it would form until it had pushed the Fermi level back.", "By this method, the last electron at a charge of −2 is bound hardly more deeply, if at all, than one that traps itself in the perfect crystal, which gains 0.74 eV with its self-interaction avoided. So it may belong or pass to the host, and that charge may not be stable. By this method, the last hole at a charge of +1 is bound hardly more deeply, if at all, than one that traps itself in the perfect crystal, which gains 0.82 eV with its self-interaction avoided. So it may belong or pass to the host, and that charge may not be stable. The charge 0 is stable by only 0.10 eV, which is within this method's error, so it may not be stable at all. This V has no valence electron left to give once the defect's charge is −1, so at +1 the further holes are on the host's atoms, some of which may have formed a new bond. Only the nearest neighbours are listed, so longer bonds may be left out. In such a compound of W, HSE06's gap may be too wide as well as too narrow, and the levels' depths err with it. The edges' error also passes into the formation energies of charged states, and of those with a shallow or localised carrier.", "With two or more holes, this defect may have a lower structure than the search found, since two O atoms can then bond, and not every pair was tried. So the values that this is likeliest to change aren't given, and the others are for the structures that were found."]}, "run_times": {"this_property": ["Our DFT code, HSE06 single point with band energies (28 atoms, 3×3×3 k-mesh, bands at 2 k-points): 1.7 min on 16 vCPUs (AMD EPYC).", "Our DFT code, r²SCAN single point with band energies (28 atoms, 54 k-points, bands at 4 k-points): 16 s on 4 vCPUs (AMD EPYC).", "Our DFT code, r²SCAN DFPT Γ-point phonons, permittivity and Born charges with their ground state (28 atoms, 3×3×3 k-mesh, further k-points of its own for the field's response): 56 s on 16 vCPUs (AMD EPYC).", "pydefect, finite-size charge corrections, 24 runs: 2 to 3 s each on 4 vCPUs (AMD EPYC), summing to 52 s.", "Our DFT code, r²SCAN single point, 6 runs (56 atoms, 1 k-point): from 20 s to 1.8 min (spin-polarised, charged cell) on 4 vCPUs (Intel Xeon), summing to 5.2 min.", "Its runs, timed or not, include those on the perfect crystal, and any on an element, but not those behind its hull of competing phases."]}}